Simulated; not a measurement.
{"formula": "NiPdPt4", "space_group": "P4/mmm", "property": "magnetic ground state among collinear orders", "method": {"name": "r²SCAN", "program": "dft", "known_error": "On metals of V to Ni other than oxides and halides in our tests, it told rightly whether a magnet has a net moment or is an antiferromagnet in 82 of 96, made strong magnets' net moments 14% too large on average, and gave moments to 13 of 22 that have no magnetic order. Its competing phases and elements may have used any of our builds. Put on one zero, their energies agreed within 0.13 meV per atom in nine of ten, but about one magnetic run in fifty ended in another state."}, "notes": ["The moments are spins alone, and a site's is that within a sphere whose radius is about 0.4 of its atom's shortest bond.", "A label such as Pt1 counts that element's sites, in the structure's order.", "The values with spin–orbit coupling rest on a further run, with no atom moved and the spins started along c. All the others leave it out.", "Moments that are too large can reverse the polarisation's sign, as they do in iron.", "In our tests r²SCAN made most magnetic metals' net moments too large, a few by over half. A weak moment can be several times too large, and even a large one may not be real."], "caution": "Some of these results are doubtful; see the notes after them.", "values": {"magnetic_order": "ferromagnetic", "kind_of_order_is_decided_in_this_method": false, "net_moment_μB_per_formula_unit": 2.65, "magnetisation_T": 0.35, "site_moments_μB": {"Ni": 1.09, "Pd": 0.34, "Pt1": 0.28, "Pt2": 0.39}, "spin_polarisation_at_fermi_level_percent": -36, "with_spin_orbit": {"sizes_of_spin_moments_μB": {"Ni": 1.04, "Pd": 0.27, "Pt": {"from": 0.22, "to": 0.35}}, "net_spin_moment_μB_per_formula_unit": 2.34}, "without_it_on_the_same_k_points": {"sizes_of_spin_moments_μB": {"Ni": 1.1, "Pd": 0.4, "Pt": 0.36}, "net_spin_moment_μB_per_formula_unit": 2.8}, "list_of_orders": [{"order": "parallel spins", "energy_meV_per_magnetic_atom": 0}, {"order": "spins opposed in none of the Ni–Ni pairs at 2.74 Å, none at 3.88 Å and all of the Pt2–Pt2 pairs at 8.10 Å", "energy_meV_per_magnetic_atom": 10.4}, {"order": "spins opposed in all of the Ni–Ni pairs at 2.74 Å and none at 3.88 Å (no moment on Pt)", "energy_meV_per_magnetic_atom": 69}]}, "structure": {"cell": {"a": 2.748, "c": 11.539}, "sites": [["Ni", "1a", 0, 0, 0], ["Pd", "1d", 0.5, 0.5, 0.5], ["Pt", "2g", 0, 0, 0.3266], ["Pt", "2h", 0.5, 0.5, 0.1496]], "relaxed_in": "r²SCAN", "starting_structure": "a calculated one from the Alexandria database"}, "ground_state": {"method": "r²SCAN", "program": "dft", "energy_above_hull_meV_per_atom": 13}, "notes_on_the_results": {"notes": ["By their coarse meshes of k-points, the list's energies can be several meV off.", "The polarisation is averaged over about 0.1 eV, and is negative since it favours the minority spin.", "The magnetic order is undecided, since the lowest states are too close to rank with confidence. One of them has opposed spins and no net moment, and the values are for another.", "This is the lowest state found from 16 collinear starts. The list's distances and energies, per Ni, are from rougher runs with fewer k-points, on the structure relaxed from parallel spins. With the two compared states relaxed and with the full k-points, the best other state lies 3.9 meV per Ni higher. The list leaves out further states, from +91 up."]}}